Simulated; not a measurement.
{"formula": "ScTa2O6", "space_group": "P321", "property": "electric field gradients and quadrupole couplings", "method": {"name": "r²SCAN", "program": "dft", "known_error": "In our tests on 74 crystals, none a known magnet or with a U, 83 quadrupole couplings lay typically 10% from the measured ones, but small ones can be far off, and in four salts with nearly degenerate d orbitals Fe's Mössbauer splittings were mostly 1.6 to 3 times too large."}, "notes": ["The gradients are for atoms at rest. Vzz is the tensor's principal value of largest size. A coupling is the size of eQVzz/h, for the isotope's tabulated quadrupole moment Q (Stone, IAEA, INDC(NDS)-0833, 2021). A site's number counts its element's sites in the structure's order.", "Spin–orbit coupling is left out, which can move the gradients at and beside Ta. In our tests it moved some heavy elements' by next to nothing, and Bi's in Bi₂Se₃ by over half.", "The gradients are those of the magnetic state, whose order, uneven filling of the orbitals or slight distortion can give a site a gradient or an asymmetry that the structure's symmetry forbids. Where it makes a site's atoms differ, the largest is given. An NQR line leaves out the hyperfine field of that order, which would split it.", "The remaining notes are on the crystal's structure and ground state.", "Without a U, r²SCAN can turn an insulating oxide or halide with moments into a metal.", "r²SCAN can give a metal moments that are too large, or that the real one lacks, and can choose the wrong order."], "caution": "Some of these results are doubtful; see the notes after them.", "structure": {"cell": {"a": 8.858, "c": 4.58}, "sites": [["Sc", "1a", 0, 0, 0], ["Sc", "2d", "1/3", "2/3", 0.4942], ["Ta", "3e", 0.6423, 0, 0], ["Ta", "3f", 0.3097, 0, 0.5], ["O", "6g", 0.1006, 0.5382, 0.743], ["O", "6g", 0.1099, 0.8752, 0.7661], ["O", "6g", 0.2066, 0.7778, 0.2619]], "relaxed_in": "r²SCAN", "starting_structure": "a calculated one from the Alexandria database"}, "values": {"sites": {"Sc1": {"Vzz_1e21_V_per_m2": 2.68, "asymmetry": 0.0, "Vzz_axis": "along c", "isotope": "45Sc", "quadrupole_coupling_size_MHz": 14.2, "highest_NQR_line_MHz": 3.05}, "Sc2": {"Vzz_1e21_V_per_m2": 1.98, "asymmetry": 0.0, "Vzz_axis": "along c", "isotope": "45Sc", "quadrupole_coupling_size_MHz": 10.5, "highest_NQR_line_MHz": 2.25}, "Ta1": {"Vzz_1e21_V_per_m2": 10.3, "asymmetry": 0.68, "isotope": "181Ta", "quadrupole_coupling_size_MHz": 791, "highest_NQR_line_MHz": 161}, "Ta2": {"Vzz_1e21_V_per_m2": -9.43, "asymmetry": 0.89, "isotope": "181Ta", "quadrupole_coupling_size_MHz": 723, "highest_NQR_line_MHz": 142}, "O1": {"Vzz_1e21_V_per_m2": -2.92, "asymmetry": 0.82, "isotope": "17O", "quadrupole_coupling_size_MHz": 1.81, "highest_NQR_line_MHz": 0.492}, "O2": {"Vzz_1e21_V_per_m2": -2.98, "asymmetry": 0.74, "isotope": "17O", "quadrupole_coupling_size_MHz": 1.85, "highest_NQR_line_MHz": 0.51}, "O3": {"Vzz_1e21_V_per_m2": 3.02, "asymmetry": 0.84, "isotope": "17O", "quadrupole_coupling_size_MHz": 1.87, "highest_NQR_line_MHz": 0.507}}}, "ground_state": {"method": "r²SCAN", "program": "dft", "energy_above_hull_meV_per_atom": 101, "magnetic_order": "ferromagnetic"}, "notes_on_the_results": {"notes": ["At Ta1, Ta2, O1, O2 and O3, a coarser mesh of k-points may change the gradient by up to a quarter, or by 0.04 × 10²¹ V/m² where it is small.", "Where the asymmetry is near 1, Vzz's sign and axis say little.", "The remaining notes are on the crystal's structure and ground state.", "The ground state's Fermi level lies about 0.5 eV above a gap of about 3.6 eV, with 3 electrons between them for every 27 atoms."]}, "run_times": {"this_property": ["r²SCAN single point with electric field gradients, 2 runs (27 atoms, spin-polarised): 55 s (243 k-points) and 90 s (360 k-points) on 16 vCPUs (AMD EPYC)."]}}